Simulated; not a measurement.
{"material": "Fm-3m Al(111) on P6₃/mmc Dy(0001)", "family": "joints between two conductors", "design": {"substrate": "Dy", "film": "Al", "fit": 1}, "method": "One abrupt interface between two stoichiometric slabs in vacuum, at 0 K, with the film strained to the substrate. Indices are on the axes of each space group's standard setting. Each crystal was relaxed beforehand in r²SCAN+rVV10 in VASP. The learned potential PET-MAD ranked its faces and endings, and with D3 chose the arrangement, and but for magnetic metals and some other magnets set the film's thinning and inner displacements and each slab's far face, which DFT holds as they are. r²SCAN+rVV10 in our DFT code (PAW, 480 eV, dipole correction) relaxed up to 6 Å on each side of the interface, and the same atoms of each slab alone, for up to three pairs of endings. The values are those of the pair with the highest work of separation less the cost of its two cuts, which is the potential's less what the bare slabs gain in DFT.", "check_against_measurements": {"summary": "The works were compared with published values for 30 pairs. The 6 pairs of solid elements, whose values rest on estimated surface energies, were 0.27 J/m² off (root mean square), but the 24 of a metal on a carbide, nitride or boride, mostly measured as liquid drops and then raised by 28% (the median by which the solid metals' calculated surface energies exceed their liquids' measured surface tensions), were 1.3 J/m² too high on average, and their differences hardly beat predicting none (1.15 against 1.26 J/m²). The work functions of 41 faces, nearly all of elements, were 0.31 eV off, and 0.11 eV too low on average. Works between other compounds, and the distance, are unchecked. About a fifth of the library was added after this comparison: most of its magnets, ordered alloys and semimetals, every crystal of over 24 atoms, and those with Pr, Nd or a noble gas.", "properties": {"work of separation": {"bar": "missed, with an error in a change of 1.18 J/m², against a bar of 0.45 and 1.44 for predicting no change", "least_change_taken_as_resolved": "1.45 J/m²"}, "contact potential": {"bar": "missed, with an error in a change of 0.41 eV, against a bar of 0.30 and 0.82 for predicting no change", "least_change_taken_as_resolved": "0.45 eV"}}}, "known_limit": "Where our DFT code holds a lanthanide's 4f shell in the core, it uses pslibrary's PAW files with an added f projector. That projector was set by agreement with VASP, so a repeat in VASP isn't wholly independent.", "warnings": ["The 4f electrons of Dy are held in the core, as for a trivalent atom, by pslibrary's PAW files with an added f projector that was set by agreement with VASP.", "Nothing tests how far the two crystals would react in time, or whether this interface could be grown. Other faces, endings or oxygen contents can give very different values."], "substrate": {"formula": "Dy", "space_group": "P6_3/mmc", "lattice_lengths_A": [3.62, 3.62, 5.563], "face": "(0001)", "cells_in_the_ending": 1, "outer_planes_before_relaxing": "Dy, Dy at 2.8 Å", "bare_work_function_eV": 3.35}, "film": {"formula": "Al", "space_group": "Fm-3m", "lattice_lengths_A": [3.978, 3.978, 3.978], "face": "(111)", "cells_in_the_ending": 1, "outer_planes_before_relaxing": "Al, Al at 2.3 Å", "note": "The lattice lengths are the unstrained crystal's, and the bare levels the strained film's.", "bare_work_function_eV": 4.05}, "fit": "12 cells of Al(111) on 7 of Dy(0001), with [11-2] along [5-4-10], in 79.4 Å² and 107 atoms; the film is strained by −1.7% and −1.7% in the plane and +1.6% along its normal", "values": {"work_of_separation_J_per_m2": 2.66, "shortest_distance_across_A": 2.91, "contact_potential_eV": 0.7}, "standard_errors": {}, "definitions": {"work_of_separation_J_per_m2": "The energy to part the interface into two relaxed slabs, with the film still strained.", "shortest_distance_across_A": "The shortest distance between an atom of the substrate and one of the film.", "contact_potential_eV": "The film's work function less the substrate's, on the bare faces that join."}, "search": ["the learned potential PET-MAD, with D3's dispersion, relaxed 32 placings, and has a work of separation of 2.68 J/m² for this one", "Dy ends, before relaxing and in one cell of its face, in Dy, Dy at 2.8 Å", "the potential has no spin, and was given Y in place of Dy"], "other_endings": [], "bonding": "shortest distance across 2.91 Å (Al–Dy, the film's atom first); contacts within 1.17 times their covalent radii and 0.7 Å of both atoms' shortest: Al–Dy 34.0 per nm² at 2.91–3.60 Å", "structure": {"cell_A": [[-1.81, 9.405, 0.0], [-7.24, -6.27, 0.0], [0.0, 0.0, 40.32]], "symbols": "Dy Dy Dy Dy Dy Dy Dy Dy Dy Dy Dy Dy Dy Dy Dy Dy Dy Dy Dy Dy Dy Dy Dy Dy Dy Dy Dy Dy Dy Dy Dy Dy Dy Dy Dy Al Al Al Al Al Al Al Al Al Al Al Al Al Al Al Al Al Al Al Al Al Al Al Al Al Al Al Al Al Al Al Al Al Al Al Al Al Al Al Al Al Al Al Al Al Al Al Al Al Al Al Al Al Al Al Al Al Al Al Al Al Al Al Al Al Al Al Al Al Al Al Al", "substrate_atoms": 35, "positions_from_the_learned_potential_A": [[-3.62, -2.1, 7.33], [-5.43, -1.05, 10.07], [-3.62, -2.09, 12.93], [-5.44, -1.05, 15.84], [-3.58, -2.04, 18.78], [-5.43, 1.03, 7.33], [-7.24, 2.09, 10.07], [-5.43, 1.04, 12.93], [-7.23, 2.13, 15.78], [-5.45, 1.1, 18.62], [-1.81, 1.03, 7.33], [-3.62, 2.09, 10.07], [-1.81, 1.04, 12.93], [-3.61, 2.09, 15.76], [-1.85, 1.0, 18.62], [-3.62, 4.17, 7.33], [-5.43, 5.22, 10.07], [-3.62, 4.18, 12.93], [-5.43, 5.24, 15.84], [-3.56, 4.18, 18.62], [-7.24, 4.17, 7.33], [-7.24, -4.18, 10.07], [-7.24, 4.18, 12.93], [-7.22, -4.19, 15.84], [-7.2, 4.13, 18.79], [-7.24, -2.1, 7.33], [-1.81, 5.22, 10.07], [-7.24, -2.09, 12.93], [-1.78, 5.21, 15.79], [-7.3, -2.1, 18.8], [-1.81, 7.3, 7.33], [-1.81, -1.05, 10.07], [-1.81, 7.31, 12.93], [-1.83, -1.06, 15.78], [-1.8, 7.32, 18.56], [-1.22, 4.18, 32.99], [-7.25, -1.03, 30.65], [-1.52, 5.76, 28.32], [-1.22, 4.2, 25.99], [-7.27, -0.99, 23.72], [-1.61, 5.66, 21.15], [-4.84, 1.05, 32.99], [-3.63, 2.1, 30.65], [-5.14, 2.63, 28.32], [-4.84, 1.06, 25.99], [-3.63, 2.1, 23.53], [-5.08, 2.77, 21.13], [-2.12, 1.57, 32.99], [-0.91, 2.62, 30.65], [-2.42, 3.15, 28.32], [-2.12, 1.58, 25.99], [-0.96, 2.59, 23.71], [-2.32, 3.02, 21.13], [-6.65, -4.18, 32.99], [-5.44, -3.12, 30.65], [-6.95, -2.6, 28.32], [-6.65, -4.16, 25.99], [-5.44, -3.12, 23.84], [-6.94, -2.64, 21.68], [-5.74, -1.56, 32.99], [-4.53, -0.51, 30.65], [-6.04, 0.02, 28.32], [-5.74, -1.55, 25.99], [-4.55, -0.45, 23.7], [-6.12, -0.12, 21.29], [-3.03, -1.04, 32.99], [-1.82, 0.01, 30.65], [-3.33, 0.54, 28.32], [-3.03, -1.03, 25.99], [-1.84, -0.0, 23.56], [-3.49, 0.5, 21.13], [-2.12, 8.89, 32.99], [-8.15, 3.67, 30.65], [-0.61, 1.06, 28.32], [-2.12, 8.9, 25.99], [-8.18, 3.63, 23.72], [-0.45, 1.06, 21.29], [-5.74, 5.75, 32.99], [-4.53, 6.8, 30.65], [-4.23, -2.07, 28.32], [-5.74, 5.76, 25.99], [-4.49, 6.8, 23.71], [-4.29, -2.07, 21.64], [-3.03, 6.27, 32.99], [-1.82, 7.33, 30.65], [-3.33, 7.85, 28.32], [-3.03, 6.29, 25.99], [-1.82, 7.33, 23.55], [-3.36, 7.97, 21.14], [-7.55, 0.53, 32.99], [-6.34, 1.58, 30.65], [-7.85, 2.11, 28.32], [-7.55, 0.54, 25.99], [-6.35, 1.61, 23.56], [-7.73, 2.07, 21.15], [-6.65, 3.14, 32.99], [-5.44, 4.19, 30.65], [-6.95, 4.72, 28.32], [-6.65, 3.15, 25.99], [-5.38, 4.17, 23.71], [-6.92, 4.75, 21.66], [-3.93, 3.66, 32.99], [-2.72, 4.71, 30.65], [-4.23, 5.24, 28.32], [-3.93, 3.67, 25.99], [-2.7, 4.71, 23.56], [-4.32, 5.37, 21.28]], "relaxed_positions_A": [[-3.62, -2.1, 7.33], [-5.43, -1.05, 10.07], [-3.62, -2.09, 12.93], [-5.43, -1.06, 15.78], [-3.57, -2.02, 18.69], [-5.43, 1.03, 7.33], [-7.24, 2.09, 10.07], [-5.43, 1.04, 12.93], [-7.22, 2.13, 15.71], [-5.43, 1.09, 18.48], [-1.81, 1.03, 7.33], [-3.62, 2.09, 10.07], [-1.81, 1.04, 12.93], [-3.6, 2.09, 15.68], [-1.84, 0.99, 18.49], [-3.62, 4.17, 7.33], [-5.43, 5.22, 10.07], [-3.62, 4.18, 12.93], [-5.42, 5.25, 15.77], [-3.54, 4.15, 18.48], [-7.24, 4.17, 7.33], [-7.24, -4.18, 10.07], [-7.24, 4.18, 12.93], [-7.2, -4.19, 15.79], [-7.13, 4.11, 18.71], [-7.24, -2.1, 7.33], [-1.81, 5.22, 10.07], [-7.24, -2.09, 12.93], [-1.76, 5.21, 15.71], [-7.31, -2.15, 18.72], [-1.81, 7.3, 7.33], [-1.81, -1.05, 10.07], [-1.81, 7.31, 12.93], [-1.82, -1.07, 15.71], [-1.79, 7.31, 18.47], [-1.19, 4.17, 32.95], [-7.22, -1.05, 30.6], [-1.49, 5.75, 28.28], [-1.19, 4.18, 25.95], [-7.27, -0.99, 23.64], [-1.58, 5.67, 21.04], [-4.81, 1.03, 32.95], [-3.6, 2.08, 30.6], [-5.11, 2.61, 28.28], [-4.81, 1.04, 25.95], [-3.63, 2.1, 23.42], [-5.09, 2.74, 21.02], [-2.09, 1.55, 32.95], [-0.88, 2.61, 30.6], [-2.4, 3.13, 28.28], [-2.09, 1.57, 25.95], [-0.96, 2.6, 23.62], [-2.33, 3.04, 21.04], [-6.62, -4.19, 32.95], [-5.41, -3.14, 30.6], [-6.92, -2.61, 28.28], [-6.62, -4.18, 25.95], [-5.44, -3.13, 23.75], [-6.94, -2.64, 21.57], [-5.71, -1.58, 32.95], [-4.5, -0.53, 30.6], [-6.02, -0.0, 28.28], [-5.71, -1.57, 25.95], [-4.54, -0.47, 23.62], [-6.11, -0.11, 21.16], [-3.0, -1.06, 32.95], [-1.79, -0.01, 30.6], [-3.3, 0.52, 28.28], [-3.0, -1.05, 25.95], [-1.84, -0.01, 23.48], [-3.45, 0.49, 21.03], [-2.09, 8.87, 32.95], [-8.12, 3.65, 30.6], [-0.59, 1.04, 28.28], [-2.09, 8.88, 25.95], [-8.19, 3.64, 23.64], [-0.47, 1.06, 21.16], [-5.71, 5.73, 32.95], [-4.5, 6.79, 30.6], [-4.21, -2.09, 28.28], [-5.71, 5.75, 25.95], [-4.5, 6.79, 23.64], [-4.29, -2.09, 21.53], [-3.0, 6.26, 32.95], [-1.79, 7.31, 30.6], [-3.3, 7.84, 28.28], [-3.0, 6.27, 25.95], [-1.83, 7.32, 23.47], [-3.35, 7.93, 21.05], [-7.52, 0.51, 32.95], [-6.31, 1.56, 30.6], [-7.83, 2.09, 28.28], [-7.52, 0.52, 25.95], [-6.37, 1.6, 23.47], [-7.75, 2.08, 21.04], [-6.62, 3.12, 32.95], [-5.41, 4.17, 30.6], [-6.92, 4.7, 28.28], [-6.62, 3.13, 25.95], [-5.39, 4.17, 23.62], [-6.92, 4.75, 21.54], [-3.9, 3.64, 32.95], [-2.69, 4.7, 30.6], [-4.21, 5.22, 28.28], [-3.9, 3.66, 25.95], [-2.7, 4.71, 23.47], [-4.3, 5.34, 21.15]], "largest_force_eV_per_A": 0.026}, "run_times": ["structure search with the learned potential PET-MAD and D3 (107 atoms): 148 s on 16 vCPUs (AMD EPYC).", "r²SCAN+rVV10 relaxation of a slab in our DFT code, 3 runs (35 to 107 atoms): 35 to 173 s each on 16 vCPUs (Intel Xeon).", "r²SCAN+rVV10 single point of a slab in our DFT code, 3 runs (35 to 107 atoms): 25 to 228 s each on 16 vCPUs (Intel Xeon)."]}